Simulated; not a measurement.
{"formula": "Na2Sr3CeS6", "space_group": "C2/m", "property": "band gap", "method": {"name": "HSE06, without phonons or spin–orbit coupling, but for the values that name the coupling", "program": "dft", "known_error": "In our three tests on gaps that end in an empty f level, HSE06 without spin–orbit coupling lay 0 to 1.1 eV above the measured optical gap."}, "notes": ["Coordinates of k are in the reciprocal axes of the conventional cell.", "The remaining notes are on the crystal's structure and ground state.", "r²SCAN leaves the 4f electron of trivalent Ce at the Fermi level, which can make an insulator a metal. A partly filled 4f shell has several states in r²SCAN, and a calculation can end in one that is up to 0.1 eV per atom above the lowest."], "caution": "The crystal's structure or ground state is in some doubt; see the notes after the results.", "structure": {"cell": {"a": 7.198, "b": 12.453, "c": 7.111, "beta": 109.54}, "sites": [["Na", "4g", 0, 0.1652, 0], ["Sr", "2c", 0, 0, 0.5], ["Sr", "4h", 0, 0.3279, 0.5], ["Ce", "2b", 0, 0.5, 0], ["S", "4i", 0.2668, 0, 0.2374], ["S", "8j", 0.237, 0.3422, 0.237]], "relaxed_in": "r²SCAN+rVV10", "starting_structure": "a calculated one from the Alexandria database"}, "values": {"band_gap_eV": 2.4, "gap_type": "indirect", "valence_top_at": "Γ", "conduction_bottom_at": "zone-boundary point k = (0, 0, 0.5)", "least_direct_gap_eV": 2.46, "least_direct_gap_at": "zone-boundary point k = (0, 0, 0.5)", "band_gap_with_spin_orbit_eV": 2.32}, "ground_state": {"method": "r²SCAN+rVV10", "program": "dft", "energy_above_hull_meV_per_atom": 26, "band_gap_eV": 1.37, "magnetic_order": "none"}, "notes_on_the_results": {"notes": ["The gap with spin–orbit coupling is HSE06's, less the 0.08 eV that the coupling takes from the gap in r²SCAN on this structure.", "The remaining notes are on the crystal's structure and ground state.", "Its Ce comes out tetravalent, with no moment, which is doubtful in a compound without N, O, F or Cl: in our tests Ce was trivalent in all 30 such compounds that had a gap and a measured structure, though most of their formulas ask for that. So the real crystal, if it exists, may have moments on Ce, and then a narrower gap or none, whatever the method's usual error."]}, "run_times": {"this_property": ["HSE06 single point with band energies (12 atoms, 4×4×4 k-mesh, bands at 2 k-points): 2.9 min on 16 vCPUs (Intel Xeon).", "r²SCAN single point, 2 runs (12 atoms): 11 s (36 k-points) and 24 s (135 k-points) on 4 vCPUs (Intel Xeon).", "r²SCAN single point with band energies (12 atoms, 36 k-points, bands at 84 k-points): 11 s on 16 vCPUs (Intel Xeon).", "r²SCAN single point with band energies (12 atoms, 36 k-points, bands at 21 k-points): 11 s on 4 vCPUs (Intel Xeon).", "r²SCAN+SOC single point with band energies (12 atoms, 36 k-points, with a search for the band edges over many further k-points): 17 s on 16 vCPUs (Intel Xeon).", "Together these used 56 vCPU-minutes.", "Of these, the runs added for a study of the band edges with spin–orbit coupling (methods run: r²SCAN, r²SCAN+SOC) used 11 vCPU-minutes.", "A calculation may also rest on runs that weren't added for it."]}}